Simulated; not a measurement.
{"fragment": "SiH2(CH3)2", "formula": "SiC2H8", "face": "Ni(111)", "about": "Part of a network of reactions for the thermal atomic layer deposition of Ni on itself. The slab was cut from the crystal at rev-vdW-DF2's lattice (a = 3.497 Å), and is 6.1 Å thick, with its lowest 50% of atoms held. It's a magnet in rev-vdW-DF2, with up to 0.7 μB on an atom, and the learned potentials that proposed its structures take no spin. In rev-vdW-DF2's tests of this slab with Cl, CO and an adatom, a finer k-mesh than the energies' moved an energy of adsorption by up to 0.01 eV (0.8%), a wider cell (where the site was the same) by 0.007 eV (0.4%), and more held layers by 0.01 eV (0.6%), where the percentages are of those energies' mean size. r²SCAN+rVV10 makes the clean slab a stronger magnet than rev-vdW-DF2 does (0.81 μB an atom against 0.65), and can stand apart on it: counted from CH₄ and H₂, it puts a C atom 0.48 eV higher, against at most 0.13 on the pure metals without spin.", "method": "Plane-wave PAW DFT. rev-vdW-DF2 made the structures and vibrations, from starts that learned potentials proposed, and r²SCAN+rVV10, optB88-vdW and RPBE are single points on those structures. optB88-vdW is close kin to rev-vdW-DF2, so their agreement shows little, and RPBE has no dispersion, so it binds large fragments too weakly. A star marks what is adsorbed. Each fragment is alone in its cell on a clean face, where a film that grows is crowded and rough. Energies are electronic, with no zero-point energy unless they say so. The slab is Ni64, with its lowest 32 atoms held, in a cell of 0.85 nm² by 25 Å, with a dipole correction. Its k-mesh is 2×2 shifted for structures and 3×3 shifted for energies, which are extrapolated from a Gaussian smearing of 0.2 eV. Each energy had a search for lower electronic states. rev-vdW-DF2's also tested for a magnet, and the other methods have spin only where it found one. Free molecules and solids were relaxed in rev-vdW-DF2 too, in cells and meshes of their own, and each method has one cutoff for them and the slab. Atoms count as bonded within 1.22 times the sum of their covalent radii plus 0.1 Å, and hollows of different stacking aren't told apart. Wavenumbers are with the slab held still, so by the reduced mass the stretch of a bond to one of its atoms is too low, by up to about half where that atom is much the lighter.", "search": "The learned potential PET-MAD relaxed 112 starts, which were made by bringing the free molecule down onto the face, so a form that lies behind a barrier isn't among them. It then tried 64 changes to the lowest. Another learned potential relaxed 144 more starts. DFT relaxed 5 of the proposed structures.", "known_errors": ["Against 9 binding energies of H, O and small molecules on Ru, Rh and Ir, derived from measurements, the mean absolute error was 0.33 eV (29% of the mean size) in rev-vdW-DF2, 0.49 (43%) in r²SCAN+rVV10, 0.33 (29%) in optB88-vdW and 0.29 (25%) in RPBE. In rev-vdW-DF2, all of them were too strong. RPBE's error is mostly that of NH₃ and two alkanes, which it binds too weakly or not at all. In rev-vdW-DF2, 7 differences between them of over 0.2 eV (0.61 on average) were 25% off, and 100% had the right sign. So rev-vdW-DF2 missed our pass mark (0.2 eV and 25%, with differences under 50% off and 85% right in sign). Trends between faces are barely tested. No measured case had a halogen, a precursor or a large ligand, or was on Mo or a compound.", "A random 75 early fragments were searched again, about three times as hard and from another seed. In rev-vdW-DF2 that found a state over 0.1 eV lower (3% of a mean formation energy) in 6 of them, by at most 0.8 eV. The larger ones among them had had about 50 to 65 starts on PET-MAD, where later ones have 112."], "first_starts_that_became_something_else_on_PET-MAD": {"Si(CH3)2* + 2 H*": 63, "SiH(CH3)2* + H*": 20}, "adsorption_energy_eV": {"reaction": "SiH2(CH3)2(g) → SiH2(CH3)2*", "rev-vdW-DF2": -0.31, "r²SCAN+rVV10": -0.38, "optB88-vdW": -0.41, "RPBE": 0.21, "range": "0.62 eV, 189% of their mean size (0.10 eV without RPBE)", "signs": "differ, but only by RPBE's"}, "formation_energy_eV": {"reaction": "2 CH4(g) + SiH4(g) → SiH2(CH3)2* + 2 H2(g)", "rev-vdW-DF2": 0.16, "r²SCAN+rVV10": 0.12, "optB88-vdW": 0.06, "RPBE": 0.86, "range": "0.80 eV, 267% of their mean size (0.10 eV without RPBE)", "signs": "agree"}, "desorption": {"about": "Whole, by detailed balance with an ideal gas, assuming that every collision sticks with no barrier, on 15 sites a nm². It may react sooner. The adsorbate's atoms vibrate harmonically on a rigid slab, with imaginary modes and those under 50 cm⁻¹ raised to that, which understates the entropy of what is loosely bound.", "°C": [200, 300, 400], "rev-vdW-DF2_zero_point_change_on_adsorbing_eV": -0.0, "free_energy_of_adsorption_at_10_Pa_eV": {"rev-vdW-DF2": [0.76, 0.97, 1.18], "r²SCAN+rVV10": [0.69, 0.9, 1.11], "optB88-vdW": [0.66, 0.87, 1.08]}, "log10_rate_constant_per_s": {"rev-vdW-DF2": [12.1, 12.5, 12.8], "r²SCAN+rVV10": [11.4, 11.9, 12.3], "optB88-vdW": [11.1, 11.7, 12.1], "range": [1.0, 0.8, 0.7]}, "unbound_at_this_structure_or_too_weakly_bound_for_a_rate_in": ["RPBE"]}, "in_rev-vdW-DF2": {"bonded": "no bond to the slab", "bonds_to_the_slab_Å": "none, and the nearest contact is 2.47 Å", "own_bonds_Å": {"C1–Si5": 1.88, "Si5–H6": 1.5, "Si5–H7": 1.5, "Si5–C8": 1.88}, "bader_charge_e": -0.03, "bader_charges_e": {"C1": -0.71, "Si5": 2.71, "C8": -0.71}, "work_function_eV": {"clean": 5.33, "with_it": 5.3}, "moment_of_the_cell_μB": {"clean": 41.45, "with_it": 41.39}, "largest_move_of_a_slab_atom_Å": 0.01, "wavenumbers_cm-1": "26 31 42 46 57 63 170 179 201 454 569 620 640 705 826 853 862 881 934 1215 1226 1381 1388 1394 1407 2138 2141 2864 2886 2967 2971 3012 3013", "structure_Å": "C1 0.00 0.00 3.36; H2 -0.12 1.04 3.02; H3 0.08 -0.64 2.46; H4 -0.91 -0.29 3.89; Si5 1.54 -0.20 4.41; H6 1.68 -1.63 4.83; H7 1.42 0.63 5.64; C8 3.08 0.31 3.45; H9 3.19 -0.33 2.55; H10 3.99 0.22 4.05; H11 3.00 1.36 3.10"}, "doubts": ["Some of these results are doubtful; see the notes after them."], "notes_on_the_results": {"doubts": ["In DFT 2 of its 5 starts didn't stay whole, and the lowest of those became Si(CH3)2* + 2 H*, so this minimum may be a high and short-lived one, whose energy is no guide to how strongly the face binds it."]}, "run_times": ["a search for a fragment's poses with the learned potential PET-MAD (75 atoms): 599 s on 16 vCPUs (AMD EPYC).", "relaxations with a learned potential, and not DFT (75 atoms): 26 s on one shared H100.", "rev-vdW-DF2 relaxation of a slab, 6 runs (64 to 75 atoms): 78 to 1,466 s each on 16 vCPUs (AMD EPYC, Intel Xeon).", "rev-vdW-DF2 single point on a slab, with a search for lower electronic states, 3 runs (64 to 75 atoms): 123 to 237 s each on 16 vCPUs (AMD EPYC).", "r²SCAN+rVV10 single point on a slab, with a search for lower electronic states, 2 runs (64 to 75 atoms): 660 to 859 s each on 16 vCPUs (AMD EPYC, Intel Xeon).", "optB88-vdW single point on a slab, with a search for lower electronic states, 2 runs (64 to 75 atoms): 182 to 463 s each on 16 vCPUs (AMD EPYC, Intel Xeon).", "RPBE single point on a slab, with a search for lower electronic states, 2 runs (64 to 75 atoms): 187 to 406 s each on 16 vCPUs (Intel Xeon).", "rev-vdW-DF2 force constants of an adsorbate by finite differences in the DFT code, 2 runs (75 atoms): 1,017 to 2,450 s each on 16 vCPUs (AMD EPYC, Intel Xeon)."]}